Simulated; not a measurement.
{"property": "core-level binding energies and their shifts (XPS)", "surface": "bare In₀.₅Ga₀.₅As(110)", "species": "CO (carbon monoxide), adsorbed whole. Its C is bonded to 1 Ga of the surface.", "structure_from": "r²SCAN+rVV10 in our DFT code relaxed it, after a search with a learned potential. It's the lowest structure found in which the adsorbate stays whole, and its reactions, which may lead lower, weren't searched for. In that functional it lies at -0.45 eV from the clean slab and the free adsorbate.", "series": ["Core levels after adsorption of light diatomic gases on bare In₀.₅Ga₀.₅As(110), changing the molecule", "Core levels after adsorption of CO on the bare (110) faces of zinc-blende semiconductors, changing the compound"], "slab": "The slab was cut from the bulk crystal, with 5 atomic layers and a bare, relaxed back. The lowest 2 are held. Here its cell has 30 As, 15 In, 15 Ga, C and O in all, on 1.46 nm², which makes 0.69 of the added species per nm². The alloy is modelled as ordered, with alternate cube planes of In and Ga, so that the two alternate along the face's chains.", "definition": "A binding energy is the energy that takes one electron out of that atom's core shell, with the other electrons relaxed and the nuclei held, as in the main line of an X-ray photoelectron spectrum (XPS). It counts from the clean face's vacuum level, with the substrate's own lines held where they are on the clean face, as spectra are aligned in practice. A measured spectrum counts from the sample's Fermi level, and so lies several eV lower, so it's the distances between the lines here, the substrate's included, that compare with one. A shift is this line less the other, so that a positive one is a higher binding energy. Its initial-state part is the change in the depth of the shell's Kohn–Sham level without a hole, and its final-state part is the rest, which is negative where the hole is better screened. Satellites, multiplets and vibrations are left out.", "method": "Plane-wave PAW DFT in VASP 6.6.1, in r²SCAN, HSE06 and PBEsol, all on that one structure, with a cutoff of 450 eV, real-space projectors, Gaussian smearing of 0.05 eV, a shifted 2×2 mesh, and the Coulomb kernel cut off across the vacuum. The PAW files are As_GW, In_d, Ga_d, C and O. Each energy is the difference of two self-consistent total energies, with and without the hole (ΔSCF). The hole is spherical and has no spin, and the rest of the core is frozen. The runs have no spin. The electron leaves the slab. Our own classical correction turns the thin slab, with a hole in every cell, into a thick solid with one hole. It treats the hole as a charge in a layered dielectric (after Komsa and Pasquarello, Phys. Rev. Lett. 110, 095505, 2013), whose permittivity is the slab's own answer to a field in r²SCAN. With a hole the bands' fillings are held, with few or no empty bands, so VASP's warnings of too few bands and of their order are expected. The energy is minimised until a step gains under 3 meV, or for at most 16 steps (twice, if those still gain over 30), in PBEsol from the ground state's orbitals, and then in each other functional from the last one's. That aims at the state which grows out of the ground state, though where the hole pulls an empty level down, electrons can drift into it. HSE06 took one point of that mesh, plus r²SCAN's change from there to the whole mesh. Charges are Bader's, from critic2, and count the hole's own. They're only a rough guide to a shift, since a hole makes its atom's basin swell, and the border between two atoms of one element moves easily. So a species' gain of Bader electrons overstates what the hole draws from the slab, most of all where its atom is bonded to the surface. A bond here is a distance within about 0.4 Å of the sum of two covalent radii.", "scale": "The calculation gives only differences, so each functional is made to match one measured line of each element, which no shift depends on: C 1s at 290.84 eV in CH4 gas (as given by Wang and Chong, 2025); O 1s at 539.9 eV in H2O gas (as given by Ozaki et al., 2016); Ga 2p3/2 at 1116.4 eV from the Fermi level in gallium (as given by the X-Ray Data Booklet), with HSE06 made to match r²SCAN on GaMe3 gas instead; As 3d5/2 at 41.7 eV from the Fermi level in arsenic (as given by the X-Ray Data Booklet), with HSE06 made to match r²SCAN on AsH3 gas instead; In 3d5/2 at 443.9 eV from the Fermi level in indium (as given by the X-Ray Data Booklet), with HSE06 made to match r²SCAN on InMe3 gas instead. ", "known_errors": "Our lab check was on bare and ended faces of Si, Ge, diamond and SiC, small organic molecules on Si and Ge, and bare III–V faces. r²SCAN missed 31 measured shifts between two lines of one element in one sample by 0.12 eV on average, or 25% of their mean size (HSE06 by 0.12 eV and PBEsol by 0.14 eV), and by 0.6 at most, and had the right sign in 24 of the 25 of 0.2 eV or more. It missed 6 distances between lines of unlike elements by 0.17 eV on average, or 0.06% (HSE06 by 0.16 eV and PBEsol by 0.24 eV), and by 0.3 at most. In a change of those from one species or surface to another it missed by 0.23 eV, or 25% of the changes' mean size. That met our own marks. It had no case like this one, with such a species on this sort of substrate, so these values' errors may be larger. The scale of Ga, As and In is set in a metallic crystal, and carries over to other materials less well. On such scales r²SCAN's binding energies of gases were off from measurements by -0.1 to +0.1 eV for Sn, -1.2 to -0.3 eV for Ti, -1.1 to -0.3 eV for Cr, +0.3 to +0.4 eV for Fe and +0.2 to +0.9 eV for Co (at most 0.3%), and no other element was tested. A distance between such a line and another element's has that error too, and shifts between like compounds should be surer. On the molecules by which we chose the PAW files, r²SCAN's shifts differed on average from those of all-electron PySCF, whose whole core relaxes, by 0.05 eV for C (1%; 10 molecules; 0.03 eV in the final-state part alone), 0.03 eV for O (2%; 8 molecules; 0.05 eV in the final-state part alone), 0.04 eV for Ga (2%; 4 molecules; 0.29 eV in the final-state part alone), 0.07 eV for As (3%; 3 molecules; 0.03 eV in the final-state part alone) and 0.04 eV for In (2%; 3 molecules; 0.08 eV in the final-state part alone). In tests on a few insulators and semiconductors, a line moved by 0.03 eV on average and 0.16 at most with the holes twice as far apart, at the same coverage (21 holes, in PBEsol); by 0.03 eV on average and 0.10 at most with a thicker slab (9 holes, in PBEsol); by 0.01 eV on average and 0.08 at most with a finer k-mesh (15 holes, in PBEsol); by 0.03 eV on average and 0.13 at most with a cutoff of 600 eV and exact projectors (9 holes, in r²SCAN). Between our thin slabs of one compound, the distance of the substrate's own lines from each other varies by up to about 0.4 eV (0.7 in SrTiO₃). No shift of a surface species from a free molecule was checked against measurements, and such a one also has the error of the face's vacuum level. The lines are for this coverage, and include the field of the species in the other cells. In three PBEsol tests outside metals, a quarter of the coverage moved a line by 0.14 to 0.37 eV, or 14 to 27% of the species' change to the vacuum level. A line also depends on its structure: bonds 0.02 Å shorter moved one molecule's Hf 4f by 0.22 eV.", "substrate": {"about": "Its own lines are of a hole on one atom near the clean slab's middle, which is only 4 Å under its outermost atoms, moved by their initial-state shifts to the mean of that element's atoms there.", "binding_energy_eV": {"In 3d5/2": {"r²SCAN": 449.01, "HSE06": 448.97, "PBEsol": 448.91}, "Ga 2p3/2": {"r²SCAN": 1121.79, "HSE06": 1121.81, "PBEsol": 1121.62}, "As 3d5/2": {"r²SCAN": 45.48, "HSE06": 45.52, "PBEsol": 45.56}}, "electronic_permittivity_in_the_slab's_middle_in_r²SCAN": 11.9, "change_of_the_vacuum_level_from_the_clean_face's_in_r²SCAN_eV": -0.13}, "lines": [{"line": "C 1s", "atom": "C1", "which_is": "C in CO, bonded to O, and to Ga of the surface", "atoms_like_it_with_itself": 1, "bond_lengths_ang": {"O": [1.13], "surface Ga": [2.19]}, "height_over_the_clean_face's_outermost_heavy_atom_ang": 1.1, "doubt": "Its energy was slow to settle, probably as electrons drifted into a level that the hole pulls down. So every functional's value may include some or all of that transfer, and a measured line may be split, or lie higher. ", "binding_energy_eV": {"r²SCAN": 292.14, "HSE06": 292.76, "PBEsol": 291.92}, "shifts": [{"from": "free CO's C bonded to O", "eV": {"r²SCAN": -4.2, "HSE06": -3.75, "PBEsol": -4.47}, "initial-state_part_in_r²SCAN_eV": 1.45, "final-state_part_in_r²SCAN_eV": -5.65}], "in_r²SCAN": {"bader_charge_without_and_with_the_hole_e": [1.06, 0.47], "species'_gain_of_bader_electrons_with_the_hole": 0.94, "correction_for_the_hole's_images_already_included_eV": 1.92}}, {"line": "O 1s", "atom": "O2", "which_is": "O in CO, bonded to C", "atoms_like_it_with_itself": 1, "bond_lengths_ang": {"C": [1.13]}, "height_over_the_clean_face's_outermost_heavy_atom_ang": 2.2, "doubt": "Its energy was slow to settle, probably as electrons drifted into a level that the hole pulls down. So every functional's value may include some or all of that transfer, and a measured line may be split, or lie higher. ", "binding_energy_eV": {"r²SCAN": 539.13, "HSE06": 539.37, "PBEsol": 538.94}, "shifts": [{"from": "free CO's O bonded to C", "eV": {"r²SCAN": -3.53, "HSE06": -3.23, "PBEsol": -3.81}, "initial-state_part_in_r²SCAN_eV": 1.02, "final-state_part_in_r²SCAN_eV": -4.55}], "in_r²SCAN": {"bader_charge_without_and_with_the_hole_e": [-1.11, -0.69], "species'_gain_of_bader_electrons_with_the_hole": 0.81, "correction_for_the_hole's_images_already_included_eV": 2.04}}, {"line": "Ga 2p3/2", "atom": "Ga3", "which_is": "surface Ga bonded to 3 As, and to C of the species", "atoms_like_it_with_itself": 1, "bond_lengths_ang": {"As": [2.44, 2.46, 2.47], "species C": [2.19]}, "height_over_the_clean_face's_outermost_heavy_atom_ang": -0.7, "binding_energy_eV": {"r²SCAN": 1122.05, "HSE06": 1122.07, "PBEsol": 1121.86}, "shifts": [{"from": "the substrate's own line", "eV": {"r²SCAN": 0.25, "HSE06": 0.26, "PBEsol": 0.24}, "initial-state_part_in_r²SCAN_eV": 0.02, "final-state_part_in_r²SCAN_eV": 0.23}], "in_r²SCAN": {"bader_charge_without_and_with_the_hole_e": [0.75, 0.69], "correction_for_the_hole's_images_already_included_eV": 1.95}}], "agreement_of_the_functionals": {"shifts_whose_sign_they_agree_on": 3, "shifts_whose_sign_they_disagree_on": 0, "their_mean_span": "0.44 eV, or 16% of the shifts' mean size"}, "clean_face's_top_atoms'_binding_energies_in_r²SCAN_eV": ["Ga bonded to 3 As, 0.8 Å deep: 1121.99"], "structure": {"about": "In Å, with z along the outward normal. The atoms with lines are numbered, and the rest of the species and the slab's nearest atoms follow.", "cell_ang": [[10.16, 0.0, 0.0], [-0.061, 14.347, 0.0], [0.0, 0.0, 22.0]], "atoms": ["C1 0.00 0.00 0.00", "O2 -0.25 -0.31 1.05", "Ga3 0.62 1.03 -1.83", "As -0.38 -0.43 -3.51", "As 3.02 1.14 -1.30", "As -0.32 3.20 -1.11"]}, "run_times": ["the ground state of a slab in VASP, in PBEsol and then r²SCAN, with its answer to a field (62 atoms): 858 s on 16 vCPUs (Intel Xeon).", "the ground state of a slab in VASP, in PBEsol and then r²SCAN and then HSE06 (62 atoms): 1,427 s on 16 vCPUs (Intel Xeon).", "a core hole of a slab in VASP, in PBEsol and then r²SCAN, 3 runs (62 atoms): 328 to 539 s each on 16 vCPUs (AMD EPYC).", "a core hole of a slab in VASP, in PBEsol and then r²SCAN and then HSE06, 3 runs (62 atoms): 863 to 1,583 s each on 16 vCPUs (AMD EPYC)."]}